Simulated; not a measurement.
{"formula": "Ce3Cd2As6", "space_group": "P-1", "property": "Bader charges", "method": {"name": "r²SCAN, with Bader's analysis of the density", "program": "our DFT code", "known_error": "In our tests on over 100 crystals, our DFT code's and VASP's mean charges of an element differed by 0.01 e in the median, and by about 0.3 e at most, in perchlorates, where our DFT code's match a calculation with all the electrons."}, "notes": ["Sites are numbered by element in the order of the structure's list, and are given only where an element's atoms differ by 0.05 e or more.", "A Bader charge is not an oxidation state: in a salt it's usually smaller, and in an alloy it also counts how the atoms share the space.", "Our own script averages the atoms' charges, and gives any maximum of the density on a bond between two like atoms of a non-metal or metalloid to those atoms.", "Electrons between the atoms, as in an electride, count as an atom's unless the density has a maximum there.", "The remaining notes are on the crystal's structure and ground state.", "r²SCAN leaves the 4f electron of trivalent Ce at the Fermi level, which can make an insulator a metal. A partly filled 4f shell has several states in r²SCAN, and a calculation can end in one that is up to 0.1 eV per atom above the lowest.", "r²SCAN can give a metal moments that are too large, or that the real one lacks, and can choose the wrong order."], "caution": "The crystal's structure or ground state is in some doubt; see the notes after the results.", "values": {"mean_charges_e": {"Ce": 1.6, "Cd": 0.41, "As": -0.94}, "charges_of_unlike_sites_e": {"As1": -1.22, "As2": -0.67, "As3": -0.68, "As4": -1.2, "As5": -1.16, "As6": -0.67, "As7": -0.68, "As8": -1.18, "As9": -1.22, "As10": -0.68, "As11": -0.68, "As12": -1.2}, "mean_basin_volumes_Å3": {"Ce": 21.0, "Cd": 21.3, "As": 26.8}}, "structure": {"cell": {"a": 8.154, "b": 11.031, "c": 12.916, "alpha": 76.48, "beta": 71.67, "gamma": 79.36}, "sites": [["Ce", "2i", 0.0346, 0.2844, 0.0385], ["Ce", "2i", 0.1292, 0.7141, 0.6333], ["Ce", "2i", 0.2026, 0.2833, 0.703], ["Ce", "2i", 0.2972, 0.7159, 0.2976], ["Ce", "2i", 0.3704, 0.2862, 0.3672], ["Ce", "2i", 0.4655, 0.7152, 0.9616], ["Cd", "2i", 0.1756, 0.0011, 0.3965], ["Cd", "2i", 0.1785, 0.998, 0.8959], ["Cd", "2i", 0.3233, 0.9981, 0.6041], ["Cd", "2i", 0.3242, 0.0012, 0.1033], ["As", "2i", 0.0558, 0.1693, 0.5545], ["As", "2i", 0.0656, 0.4973, 0.8342], ["As", "2i", 0.0892, 0.5022, 0.3206], ["As", "2i", 0.1111, 0.8349, 0.1102], ["As", "2i", 0.2197, 0.1821, 0.2199], ["As", "2i", 0.2432, 0.5005, 0.0124], ["As", "2i", 0.2679, 0.5001, 0.5008], ["As", "2i", 0.2815, 0.8145, 0.7804], ["As", "2i", 0.3881, 0.1694, 0.889], ["As", "2i", 0.3972, 0.5029, 0.1658], ["As", "2i", 0.4221, 0.4983, 0.6546], ["As", "2i", 0.444, 0.8336, 0.4451]], "relaxed_in": "r²SCAN", "starting_structure": "a measured one from the Crystallography Open Database"}, "ground_state": {"method": "r²SCAN", "program": "our DFT code", "energy_above_hull_meV_per_atom": 16, "magnetic_order": "ferromagnetic", "kind_of_order_is_decided_in_this_method": false}, "notes_on_the_results": {"notes": ["The remaining notes are on the crystal's structure and ground state.", "The crystal's relaxation began in space group C2/m with 22 atoms in the primitive cell, and didn't keep that symmetry.", "The magnetic order is undecided, since the lowest states are too close to rank with confidence."]}, "run_times": {"this_property": ["Our DFT code, r²SCAN single point with Bader charges, with its SCF unconverged (44 atoms, 96 k-points, spin-polarised): 27 min on 32 vCPUs (AMD EPYC).", "Our DFT code, r²SCAN single point with Bader charges, out of memory (44 atoms, 96 k-points, spin-polarised): 11 s on 32 vCPUs (AMD EPYC).", "Our DFT code, r²SCAN single point with Bader charges (44 atoms, 96 k-points, spin-polarised): 38 min on 32 vCPUs (AMD EPYC).", "Together these used 35 vCPU-hours."]}}